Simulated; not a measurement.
{"formula": "Mg2Co3Ni", "space_group": "R-3m", "property": "optical response and colour of a metal", "method": {"name": "r²SCAN", "program": "dft", "known_error": "In our tests on 21 metals, its reflectance near 633 nm missed the measured one by 4 percentage points in the median, but by 19 to 28 in copper, TiN and AuAl₂, and in an earlier test by 38 in VN."}, "notes": ["The spectrum is that of independent particles, without local fields or spin–orbit coupling. The free electrons' damping isn't calculated, but taken as 0.1 eV. The transitions between bands are smeared by 0.1 eV, and their lifetimes, which would smooth peaks and dips, are left out.", "A reflectance is a flat surface's at normal incidence, and the colour is that of its mirror reflection in daylight. They and ε are means over polarisations. The film is free-standing and has that mean ε, and the sunlight is AM1.5G. The sphere is far smaller than the wavelength, and a value for a range is a mean over photon energy.", "These are the figures of the magnetic order that is given, and can change much with that order. The plasma energy and colour can be far off if the moments are false.", "The lowest plasmon is taken as the first energy at which ε₁ rises through zero with an ε₂ under 2, or under 5 if that zero is sharp. The strongest peak of energy loss can lie far higher. Over 8 eV ε₁ often grazes zero, so the plasmon can be many eV wide, and another zero could have counted. Its energy hasn't been tested against measurement.", "The remaining notes are on the crystal's structure and ground state.", "r²SCAN puts the magnetic metals Cr, Fe and Co too low in energy beside many of their compounds, so one that has been made can seem unstable, most of all where that element is among its competing phases.", "r²SCAN can give a metal moments that are too large, or that the real one lacks, and can choose the wrong order."], "values": {"unscreened_plasma_energy_of_free_electrons_eV": 5.89, "least_unscreened_plasma_energy_over_polarisations_eV": 5.42, "polarisation_of_plasmon_and_onset": "across c", "lowest_plasmon_eV": 12.43, "interband_onset_eV": null, "reflectance_percent": {"450 nm": 60, "550 nm": 61, "633 nm": 66, "650 nm": 67}, "permittivity_at_633_nm": {"ε1": -11, "ε2": 16}, "interband_ε2": {"0.5 eV": 97, "0.75 eV": 51, "1 eV": 31, "1.25 eV": 28, "1.5 eV": 21, "2 eV": 15, "3 eV": 9.6, "5 eV": 7.3}, "plasmonic_quality_−ε1/ε2_at_633_nm": 0.68, "colour_CIELAB": {"L*": 83, "a*": 2, "b*": 2, "C*": 3}, "sunlight_absorbed_by_an_opaque_piece_percent": 30, "daylight_through_a_10_nm_film_percent": 27, "width_of_hyperbolic_range_eV": 0.0, "absorption_of_a_small_sphere_in_water_um2_per_um3": {"400 to 700 nm": 19, "700 to 1350 nm": 4.1}, "mean_interband_ε2_from_800_to_2500_nm": 41}, "structure": {"cell": {"a": 4.748, "c": 12.18}, "sites": [["Mg", "6c", 0, 0, 0.3741], ["Co", "9d", 0.5, 0, 0.5], ["Ni", "3a", 0, 0, 0]], "relaxed_in": "r²SCAN", "starting_structure": "a calculated one from the Alexandria database"}, "ground_state": {"method": "r²SCAN", "program": "dft", "energy_above_hull_meV_per_atom": 50, "magnetic_order": "ferromagnetic"}, "notes_on_the_results": {"notes": ["The free electrons' plasma energy is 5.89 eV (6.1 across c and 5.4 along c). The plasmon is given for light polarised across c, where the crystal conducts best. With the transitions between bands, the lowest plasmon lies at 12.43 eV, where that polarisation's ε₁ rises through zero and ε₂, with the free electrons' part, is 1.3.", "Up to 8 eV, the mean ε₂ of the transitions between bands has a local peak of 7.6 at 5.1 eV. For light polarised across c, the ε₂ of the transitions between bands is already over 1 at 0.3 eV, the lowest energy that is looked at, so no onset is given. A clear window, in which it stays under 1 just above the plasmon, is looked for only where the plasmon lies under 5 eV.", "Between 0.5 and 5 eV, a small sphere of it in water absorbs with its most prominent peak at 4.00 eV, where its cross-section for each volume is 73 μm² per μm³ and ε is −2.1 + 4.7i for the polarisation that absorbs most. The sphere's plasmon needs ε₁ near −3.5 and a small ε₂.", "From 4.50 eV to 5.10 eV, ε₁ is negative for one polarisation and positive for another. But to count as hyperbolic it has to be larger in size than ε₂ in both, and no such range is 0.05 eV wide. Within that stretch it comes nearest at 4.76 eV, where ε is −1.6 + 6.4i across c and 1.3 + 5.9i along c."]}, "run_times": {"this_property": ["r²SCAN single point with independent-particle optics (6 atoms, 1,296 k-points, 648-point k-mesh for the optics, 94 bands, k·p interpolation between the k-points, spin-polarised): 2.0 min on 4 vCPUs (AMD EPYC)."]}}